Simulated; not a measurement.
{"formula": "La2MnPt3Ge4", "space_group": "P-4m2", "property": "orbital make-up of the electronic states", "method": {"name": "r²SCAN, with Löwdin's projections of the states", "program": "our DFT code", "known_error": "In our tests on 61 crystals, our DFT code and VASP agreed within 0.05 eV on a centre and 1 point on a share nine times in ten, but another choice of orbitals often changes a share by 10 to 60% of itself, and typically moves a centre by 0.1 eV, or by 0.3 for an early metal's d and 0.7 for a metal's p."}, "notes": ["Our DFT code projects the states on free atoms' orbitals, made orthogonal by Löwdin's method, and our own script averages over energy, so counts and shares are approximate.", "A shell's centre is the mean energy of the middle 80% of its filled states, over all its element's atoms, and its marks are the means around their 10% and 90% points. Its count includes its share of the bonds, so a formally empty shell has one too.", "Energies are from the Fermi level, and states are counted down to −12 eV, or −17 for La 5d, Ge 4s and Ge 4p. A shell may have gaps between its marks, so its centre is a mean and needn't be a level. Weight in a distant band can pull a mark far out, and the centre too.", "Densities of states are of both spins, and are converged to about 5%, except beside narrow peaks and in dips. Those at the Fermi level are averaged over about 0.1 eV, so beside a steep edge they take in its tail.", "The rest of the states lies in shells that aren't named, such as most elements' outer s, or in no orbital, as between the atoms. Most metals' empty p shells aren't projected on, so their neighbours' counts and shares take in part of that weight.", "The d shell of La is wide enough to take in part of the neighbours' states, so its weight in the filled states and at the Fermi level can be too high.", "The f shell of La is empty in the free atom, so its count is mixed in from other states, and its weight in the filled states and at the Fermi level depends much on the projection.", "These states are calculated without spin–orbit coupling, which would split Pt 5d.", "The remaining notes are on the crystal's structure and ground state.", "A non-collinear magnetic order, of which none was calculated, may be lower.", "r²SCAN can give a metal moments that are too large, or that the real one lacks, and can choose the wrong order."], "structure": {"cell": {"a": 4.342, "c": 10.373}, "sites": [["La", "2g", 0, 0.5, 0.2552], ["Mn", "1a", 0, 0, 0], ["Pt", "1b", 0.5, 0.5, 0], ["Pt", "2g", 0, 0.5, 0.6213], ["Ge", "1c", 0.5, 0.5, 0.5], ["Ge", "1d", 0, 0, 0.5], ["Ge", "2g", 0, 0.5, 0.8646]], "relaxed_in": "r²SCAN", "starting_structure": "a calculated one from the Alexandria database"}, "values": {"filled_shells": {"La 5d": {"electrons_per_atom": 2.2, "centre_eV": -2.73, "lower_mark_eV": -8.0, "upper_mark_eV": -0.4}, "La 4f": {"electrons_per_atom": 0.2, "centre_eV": -1.92, "lower_mark_eV": -5.4, "upper_mark_eV": -0.2}, "Mn 3d": {"electrons_per_atom": 5.5, "centre_eV": -3.2, "lower_mark_eV": -4.6, "upper_mark_eV": -1.2}, "Pt 5d": {"electrons_per_atom": 8.9, "centre_eV": -3.9, "lower_mark_eV": -5.7, "upper_mark_eV": -1.9}, "Ge 4s": {"electrons_per_atom": 1.4, "centre_eV": -9.01, "lower_mark_eV": -10.9, "upper_mark_eV": -2.9}, "Ge 4p": {"electrons_per_atom": 2.9, "centre_eV": -3.45, "lower_mark_eV": -6.4, "upper_mark_eV": -0.7}}, "states_at_the_fermi_level_per_eV_per_atom": 0.41, "mean_states_per_eV_per_atom_in_ranges_from_the_fermi_level": {"−1.5 to 0 eV": 0.55, "−0.3 to 0 eV": 0.45, "0 to 0.3 eV": 0.44, "0 to 1.5 eV": 0.43}, "shares_at_the_fermi_level_percent": {"Ge 4p": 30, "La 5d": 24, "Pt 5d": 18, "Mn 3d": 10, "Ge 4s": 6, "La 4f": 5, "the rest": 7}, "states_at_the_fermi_level_per_eV_per_atom_of_its_element": {"La 5d": 0.49, "La 4f": 0.092, "Mn 3d": 0.41, "Pt 5d": 0.25, "Ge 4s": 0.058, "Ge 4p": 0.31}}, "ground_state": {"method": "r²SCAN", "program": "our DFT code", "energy_above_hull_meV_per_atom": 0, "magnetic_order": "antiferromagnetic"}, "notes_on_the_results": {"notes": ["Within 1.5 eV of the Fermi level the density of states, per eV and atom and averaged over about 0.1 eV, is highest (0.70) at −1.10 eV. Within 1.5 eV of the Fermi level it is lowest (0.29) at +0.65 eV."]}, "run_times": {"this_property": ["Our DFT code, r²SCAN single point with density of states (20 atoms, 192 k-points, 900-point k-mesh for the density of states, spin-polarised): 2.3 min on 16 vCPUs (AMD EPYC)."]}}